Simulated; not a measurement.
{"material": "amorphous SiO₂/largely crystalline HfO₂ with an oxide layer of 50% B and 50% Y", "family": "dipole layers between amorphous silica and largely crystalline hafnia", "design": {"dopant": "B", "codopant": "Y", "share": 50}, "added_cations_1e14_per_cm2": {"B": 3.63, "Y": 3.63}, "method": "Learned potentials made this structure. NEP89 quenched the two films, and PET-MAD relaxed them, and then, with every mass set to 25 u, melted the middle of the stack at 5000 K, held it at 3200 K for 4.5 ps, cooled it to 1400 K in 9 ps and then to 100 K, and relaxed it. r²SCAN at 500 eV (PAW, Γ point, dipole correction) then relaxed it for up to 12 steps, towards 0.12 eV/Å. Atoms tagged 0 stayed where the potentials put them, and those tagged 2 moved as one body. The undoped stacks' and crystalline oxides' values were calculated beforehand in the DFT code, with the same PAW files. A threshold shift is the vacuum step of a blank, which is the same stack with a layer of HfO₂, less this stack's.", "check_against_measurements": "This method missed its check: for six elements, differences between mean shifts were 0.32 V off, where 0.25 was allowed and predicting no change gives 0.44. That supports a large change's direction, and not its size. The other quantities are unchecked. No measured shift was compared for B. Measured with Y alone, in other stacks: −0.14 V for 0.1 nm of its oxide, and −0.22 V for 0.7 nm (Zheng et al., IEEE Transactions on Electron Devices, 2022).", "limits": "There is no silicon channel, gate metal or fixed charge, and the layer was put at the interface by hand. The potentials have no explicit long-range electrostatics. PET-MAD's energies favour large dipoles more than r²SCAN's do, so it probably exaggerates differences between layers. The slab's free faces can set its gap. The melt's height is fixed by an assumed volume for each oxide, which the added thickness mostly repeats.", "note": "This is one small glass. Its step scatters from glass to glass by 0.6 to 1.2 V, depending on the layer, so only the mean of many is a prediction. A state's shares are as the DFT code divides it among the atoms, and another division would give other shares.", "zero_of_the_shifts": "The blank only adds HfO₂ to HfO₂, which should shift nothing, yet its vacuum step lies 0.26 ± 0.05 V from that of the stack with no layer, for an unknown cause. So the zero of these shifts is unsure by about that much, and those from the blank were mostly more negative than the measured ones. This layer's mean shift is negative from the blank and positive from the stack with no layer, so the calculation doesn't show which way it moves a threshold.", "threshold_shift_of_all_cells_V": {"mean": -0.194, "standard_error": 0.08, "cells": 128, "mean_from_the_stack_with_no_layer": 0.071}, "r2SCAN": {"vacuum_step_hafnia_less_silica_eV": -0.645, "slab_gap_eV": 4.578, "highest_filled_state_shares": {"O": 0.95, "Si": 0.0, "Hf": 0.04, "Y": 0.0, "B": 0.0}, "lowest_empty_state_shares": {"O": 0.4, "Si": 0.0, "Hf": 0.6, "Y": 0.0, "B": 0.0}, "threshold_shift_V": -0.963, "largest_force_left_eV_per_angstrom": 0.118, "dopants": {"B": {"effective_coordination_number": 2.92, "oxygen_bond_angstrom": 1.377, "share_of_its_oxygens_on_Si": 0.25, "share_of_its_oxygens_on_Hf": 0.42}, "Y": {"effective_coordination_number": 5.17, "oxygen_bond_angstrom": 2.238, "share_of_its_oxygens_on_Si": 0.12, "share_of_its_oxygens_on_Hf": 0.62}}, "Si_O_Si_bridges": 45, "oxygens_on_one_Si": 6, "O_O_bonds": 0}, "structure_from_the_learned_potentials": {"cell_angstrom": [10.5, 10.5, 29.0], "elements": "O O O Si O Si O Si O O O Si Si O Si O Si O O Si O O O Si Si O O O Si Si O Si O Si O Si O Si O Si O O Si O Si O O O O Si O O O O O O O O O O Si O Si O Si O O O O O Si O Hf Hf O Hf O O O O O O Hf O Hf Hf O Hf O Hf O O O O O Hf Hf Hf O O Hf O Hf O O O O Hf Hf O O O Hf O O O Hf O O Hf O O O Hf O O O O O O Hf O Hf O O O Hf O O Hf O O Hf O O O Y Y O O B O B B O Y B O O O O Y O O", "tags": "11101001101000111110100100000011100101010110010010110101001111001000111022211212212212111122111211121212112121212212112221222121211121221212122111111111111111111111", "positions_angstrom": [[2.518, 5.947, 10.125], [4.101, 1.853, 12.327], [4.581, 0.748, 9.99], [3.048, 6.274, 8.58], [5.842, 6.231, 10.16], [3.704, 4.766, 6.114], [3.866, 1.414, 7.625], [5.285, 1.412, 11.32], [1.978, 8.009, 11.82], [5.513, 8.206, 5.5], [6.587, 5.082, 12.302], [8.765, 9.824, 6.433], [5.03, 0.634, 8.442], [2.208, 0.648, 5.676], [2.629, 9.424, 11.367], [6.182, 0.143, 11.879], [5.662, 7.441, 9.092], [8.748, 0.002, 12.127], [8.324, 1.396, 9.956], [8.962, 6.721, 6.624], [4.08, 6.222, 12.192], [8.94, 5.704, 7.903], [10.147, 10.12, 5.588], [2.485, 6.421, 11.73], [7.987, 1.631, 8.419], [7.657, 6.452, 5.653], [0.04, 3.918, 9.061], [5.44, 9.821, 7.55], [5.764, 9.775, 5.943], [8.961, 4.293, 8.7], [2.084, 0.271, 12.112], [5.759, 9.125, 11.463], [1.169, 1.569, 8.935], [3.611, 1.467, 6.025], [2.461, 5.691, 5.512], [5.643, 6.318, 11.773], [8.666, 0.412, 7.622], [8.936, 10.437, 13.745], [1.766, 6.825, 7.758], [1.108, 10.455, 9.137], [6.324, 6.992, 7.697], [8.104, 4.326, 10.123], [2.47, 1.883, 12.242], [6.371, 1.542, 8.492], [6.106, 6.777, 6.092], [8.212, 3.053, 12.54], [8.414, 3.063, 7.77], [5.112, 5.533, 5.689], [2.372, 9.715, 9.804], [1.471, 6.856, 6.149], [6.151, 8.785, 9.893], [10.302, 10.131, 10.047], [4.819, 0.511, 5.348], [1.504, 5.739, 12.818], [8.879, 8.308, 7.029], [6.127, 2.763, 11.043], [3.632, 4.993, 7.735], [3.628, 3.132, 5.702], [4.172, 9.141, 11.671], [10.354, 2.042, 11.169], [9.44, 0.722, 10.892], [6.249, 7.777, 12.276], [1.202, 9.896, 6.095], [1.726, 8.403, 5.615], [7.289, 3.813, 11.459], [1.096, 9.805, 7.699], [4.09, 7.516, 8.778], [7.354, 10.024, 5.616], [8.818, 3.916, 14.66], [2.123, 2.898, 10.96], [0.789, 2.737, 10.009], [10.402, 6.494, 5.882], [4.246, 9.457, 23.218], [9.503, 9.452, 23.23], [5.393, 0.704, 23.652], [6.056, 0.746, 18.408], [2.001, 5.916, 18.14], [0.467, 2.452, 21.833], [10.42, 9.941, 13.955], [5.718, 5.956, 21.833], [5.389, 4.206, 23.647], [4.449, 7.82, 19.598], [4.242, 5.953, 23.217], [8.249, 2.452, 21.647], [5.929, 4.218, 18.365], [1.584, 0.704, 22.115], [7.146, 4.254, 20.006], [0.668, 7.542, 18.12], [0.943, 0.883, 16.212], [8.556, 5.949, 19.487], [0.47, 9.453, 21.835], [8.244, 5.955, 21.646], [7.298, 9.672, 18.027], [7.365, 5.648, 17.776], [0.861, 7.436, 16.034], [1.579, 7.702, 22.111], [1.825, 2.545, 15.574], [0.657, 4.244, 18.25], [7.212, 7.647, 19.863], [2.953, 0.708, 23.591], [0.593, 0.795, 18.244], [0.146, 7.698, 23.645], [3.415, 6.015, 19.508], [5.388, 7.704, 23.649], [3.792, 2.72, 15.528], [4.44, 0.747, 19.676], [8.207, 0.704, 23.609], [3.332, 9.44, 19.578], [4.243, 2.453, 23.22], [1.876, 0.697, 19.878], [2.992, 5.95, 21.628], [2.385, 9.432, 17.685], [1.58, 4.202, 22.113], [2.998, 9.464, 21.63], [7.194, 2.422, 18.124], [5.724, 9.456, 21.838], [3.24, 2.475, 19.513], [3.467, 9.752, 15.558], [2.949, 4.205, 23.586], [9.501, 2.449, 23.23], [0.464, 5.951, 21.83], [9.718, 7.646, 19.658], [8.204, 7.704, 23.603], [6.834, 4.204, 22.129], [0.146, 4.2, 23.648], [9.626, 0.69, 19.738], [2.996, 2.451, 21.629], [9.956, 5.908, 17.874], [2.95, 7.706, 23.581], [7.123, 0.715, 20.068], [8.641, 9.395, 19.515], [0.922, 4.233, 16.051], [9.498, 5.95, 23.229], [2.05, 2.541, 17.879], [8.203, 4.203, 23.603], [8.253, 9.461, 21.647], [8.604, 2.485, 19.569], [0.15, 0.701, 23.65], [1.899, 7.842, 19.888], [6.838, 0.705, 22.132], [10.237, 9.444, 17.961], [5.723, 2.454, 21.839], [6.833, 7.705, 22.13], [9.68, 4.246, 19.77], [4.41, 4.125, 19.752], [6.836, 7.562, 15.723], [0.267, 5.827, 14.62], [6.056, 7.725, 17.907], [4.726, 2.454, 17.715], [7.954, 9.307, 14.451], [8.586, 2.814, 13.858], [5.77, 3.912, 16.202], [4.745, 3.017, 16.386], [3.555, 9.644, 16.855], [4.706, 9.685, 17.643], [7.38, 5.353, 15.513], [7.878, 7.994, 14.897], [1.852, 4.085, 19.971], [8.677, 1.494, 14.292], [10.005, 2.492, 18.032], [1.783, 2.387, 13.609], [1.318, 9.42, 15.327], [4.791, 5.875, 17.993], [8.77, 6.948, 14.592]]}, "structure_after_r2SCAN": {"cell_angstrom": [10.5, 10.5, 29.0], "elements": "O O O Si O Si O Si O O O Si Si O Si O Si O O Si O O O Si Si O O O Si Si O Si O Si O Si O Si O Si O O Si O Si O O O O Si O O O O O O O O O O Si O Si O Si O O O O O Si O Hf Hf O Hf O O O O O O Hf O Hf Hf O Hf O Hf O O O O O Hf Hf Hf O O Hf O Hf O O O O Hf Hf O O O Hf O O O Hf O O Hf O O O Hf O O O O O O Hf O Hf O O O Hf O O Hf O O Hf O O O Y Y O O B O B B O Y B O O O O Y O O", "tags": "11101001101000111110100100000011100101010110010010110101001111001000111022211212212212111122111211121212112121212212112221222121211121221212122111111111111111111111", "positions_angstrom": [[2.572, 5.952, 10.119], [4.254, 1.904, 12.248], [4.632, 0.761, 9.996], [3.048, 6.274, 8.58], [5.889, 6.23, 10.143], [3.704, 4.766, 6.114], [3.866, 1.414, 7.625], [5.434, 1.435, 11.271], [2.127, 8.057, 11.82], [5.513, 8.206, 5.5], [6.716, 5.151, 12.331], [8.765, 9.824, 6.433], [5.03, 0.634, 8.442], [2.208, 0.648, 5.676], [2.78, 9.44, 11.265], [6.324, 0.158, 11.798], [5.671, 7.441, 9.081], [8.887, 0.186, 12.182], [8.404, 1.439, 9.944], [8.962, 6.721, 6.624], [4.194, 6.267, 12.179], [8.94, 5.704, 7.903], [10.147, 10.12, 5.588], [2.602, 6.442, 11.703], [7.987, 1.631, 8.419], [7.657, 6.452, 5.653], [0.04, 3.918, 9.061], [5.44, 9.821, 7.55], [5.764, 9.775, 5.943], [8.961, 4.293, 8.7], [2.298, 0.285, 12.053], [5.9, 9.142, 11.409], [1.163, 1.576, 8.851], [3.611, 1.467, 6.025], [2.461, 5.691, 5.512], [5.745, 6.361, 11.75], [8.666, 0.412, 7.622], [9.305, 10.662, 13.755], [1.766, 6.825, 7.758], [1.144, 10.475, 9.116], [6.324, 6.992, 7.697], [8.158, 4.388, 10.132], [2.643, 1.93, 12.059], [6.371, 1.542, 8.492], [6.106, 6.777, 6.092], [8.316, 3.129, 12.562], [8.414, 3.063, 7.77], [5.112, 5.533, 5.689], [2.449, 9.744, 9.728], [1.471, 6.856, 6.149], [6.238, 8.778, 9.835], [10.384, 10.167, 10.085], [4.819, 0.511, 5.348], [1.645, 5.716, 12.732], [8.879, 8.308, 7.029], [6.26, 2.8, 11.019], [3.632, 4.993, 7.735], [3.628, 3.132, 5.702], [4.311, 9.122, 11.574], [10.48, 2.108, 11.134], [9.538, 0.805, 10.888], [6.394, 7.803, 12.227], [1.202, 9.896, 6.095], [1.726, 8.403, 5.615], [7.399, 3.85, 11.472], [1.096, 9.805, 7.699], [4.09, 7.516, 8.778], [7.354, 10.024, 5.616], [9.351, 4.179, 14.401], [2.286, 2.876, 10.744], [0.865, 2.763, 9.925], [10.402, 6.494, 5.882], [5.203, 9.508, 22.704], [10.46, 9.503, 22.716], [6.35, 0.755, 23.138], [6.935, 0.762, 17.874], [2.844, 5.995, 17.645], [1.424, 2.503, 21.32], [10.777, 10.149, 13.853], [6.675, 6.007, 21.319], [6.346, 4.258, 23.133], [5.319, 7.829, 19.134], [5.199, 6.004, 22.704], [9.206, 2.503, 21.133], [6.824, 4.25, 17.829], [2.541, 0.755, 21.602], [8.053, 4.31, 19.463], [1.549, 7.652, 17.642], [1.882, 0.843, 15.785], [9.422, 6.01, 18.936], [1.426, 9.505, 21.321], [9.201, 6.007, 21.132], [8.143, 9.672, 17.539], [8.163, 5.748, 17.22], [1.597, 7.607, 15.57], [2.536, 7.754, 21.598], [2.582, 2.606, 15.238], [1.527, 4.322, 17.814], [8.114, 7.688, 19.39], [3.91, 0.76, 23.077], [1.463, 0.83, 17.792], [1.103, 7.749, 23.131], [4.277, 6.011, 18.996], [6.345, 7.755, 23.135], [4.538, 2.738, 15.016], [5.365, 0.777, 19.183], [9.164, 0.755, 23.095], [4.223, 9.471, 19.064], [5.2, 2.504, 22.706], [2.804, 0.726, 19.372], [3.949, 6.001, 21.115], [3.214, 9.361, 17.209], [2.537, 4.253, 21.599], [3.954, 9.516, 21.116], [8.041, 2.459, 17.598], [6.681, 9.508, 21.324], [4.166, 2.496, 19.01], [4.236, 9.71, 15.041], [3.906, 4.256, 23.072], [10.458, 2.501, 22.716], [1.421, 6.002, 21.316], [10.605, 7.681, 19.157], [9.16, 7.756, 23.089], [7.791, 4.256, 21.615], [1.103, 4.252, 23.134], [10.521, 0.758, 19.281], [3.953, 2.503, 21.115], [10.809, 5.982, 17.315], [3.907, 7.757, 23.067], [8.033, 0.769, 19.531], [9.525, 9.451, 19.011], [1.691, 4.28, 15.715], [10.455, 6.001, 22.715], [2.9, 2.601, 17.435], [9.16, 4.254, 23.089], [9.21, 9.513, 21.134], [9.476, 2.532, 19.042], [1.107, 0.752, 23.136], [2.789, 7.902, 19.411], [7.795, 0.756, 21.619], [11.057, 9.52, 17.527], [6.68, 2.505, 21.325], [7.79, 7.756, 21.616], [10.566, 4.319, 19.271], [5.346, 4.133, 19.234], [7.152, 7.67, 15.292], [0.622, 5.881, 14.629], [6.85, 7.758, 17.512], [5.544, 2.442, 17.185], [8.319, 9.562, 14.466], [8.981, 3.004, 13.787], [6.515, 3.911, 15.67], [5.508, 3.009, 15.878], [4.344, 9.612, 16.337], [5.503, 9.722, 17.133], [7.685, 5.577, 14.862], [8.287, 8.201, 14.685], [2.818, 4.182, 19.472], [9.123, 1.729, 14.295], [10.878, 2.532, 17.543], [1.979, 2.516, 13.37], [2.057, 9.47, 14.635], [5.61, 5.881, 17.463], [9.228, 7.221, 14.376]]}, "run_times": ["melt and quench of 2 cells with the learned potential PET-MAD, 64 runs (164 atoms): 2,114 to 5,485 s each on 4 vCPUs (AMD EPYC, Intel Xeon).", "r²SCAN relaxation, 128 runs (164 atoms): 118 to 1,173 s each on 16 vCPUs (AMD EPYC, Intel Xeon).", "HSE06 single point, 4 runs (164 atoms): 602 to 1,145 s each on 16 vCPUs (Intel Xeon)."]}